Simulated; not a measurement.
{"formula": "Pd4SnAs", "space_group": "Pnma", "property": "Bader charges", "method": {"name": "r²SCAN, with Bader's analysis of the density", "program": "our DFT code", "known_error": "In our tests on over 100 crystals, our DFT code's and VASP's mean charges of an element differed by 0.01 e in the median, and by about 0.3 e at most, in perchlorates, where our DFT code's match a calculation with all the electrons."}, "notes": ["Sites are numbered by element in the order of the structure's list, and are given only where an element's atoms differ by 0.05 e or more.", "A Bader charge is not an oxidation state: in a salt it's usually smaller, and in an alloy it also counts how the atoms share the space.", "Our own script averages the atoms' charges, and gives any maximum of the density on a bond between two like atoms of a non-metal or metalloid to those atoms.", "Electrons between the atoms, as in an electride, count as an atom's unless the density has a maximum there.", "The values leave out spin–orbit coupling."], "structure": {"cell": {"a": 6.995, "b": 3.301, "c": 16.888}, "sites": [["Pd", "4c", 0.0146, 0.25, 0.2099], ["Pd", "4c", 0.0434, 0.25, 0.9324], ["Pd", "4c", 0.1011, 0.25, 0.4405], ["Pd", "4c", 0.1646, 0.25, 0.6594], ["Sn", "4c", 0.2924, 0.25, 0.8122], ["As", "4c", 0.2403, 0.25, 0.055]], "relaxed_in": "r²SCAN", "starting_structure": "a calculated one from the Alexandria database"}, "values": {"mean_charges_e": {"Pd": -0.21, "Sn": 0.71, "As": 0.11}, "charges_of_unlike_sites_e": {"Pd1": -0.32, "Pd2": -0.15, "Pd3": -0.14, "Pd4": -0.22}, "mean_basin_volumes_Å3": {"Pd": 16.6, "Sn": 16.1, "As": 14.8}}, "ground_state": {"method": "r²SCAN", "program": "our DFT code", "energy_above_hull_meV_per_atom": 19, "magnetic_order": "none"}, "run_times": {"this_property": ["Our DFT code, r²SCAN single point with Bader charges (24 atoms, 220 k-points): 26 s on 16 vCPUs (AMD EPYC)."]}}